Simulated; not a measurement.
{"formula": "La4Sb2PN2", "space_group": "C2/m", "property": "orbital make-up of the electronic states", "method": {"name": "r²SCAN+rVV10, with Löwdin's projections of the states", "program": "our DFT code", "known_error": "In our tests on 61 crystals, our DFT code and VASP agreed within 0.05 eV on a centre and 1 point on a share nine times in ten, but another choice of orbitals often changes a share by 10 to 60% of itself, and typically moves a centre by 0.1 eV, or by 0.3 for an early metal's d and 0.7 for a metal's p."}, "notes": ["Our DFT code projects the states on free atoms' orbitals, made orthogonal by Löwdin's method, and our own script averages over energy, so counts and shares are approximate.", "A shell's centre is the mean energy of the middle 80% of its filled states, over all its element's atoms, and its marks are the means around their 10% and 90% points. Its count includes its share of the bonds, so a formally empty shell has one too.", "What a shell has below the lowest energy that is counted, as in the 2s bands of N, O and F, is left out, so its count can be short.", "Energies are from the Fermi level, and states are counted down to −12 eV, or −17 for Sb 5s. A shell may have gaps between its marks, so its centre is a mean and needn't be a level. Weight in a distant band can pull a mark far out, and the centre too.", "Densities of states are of both spins, and are converged to about 5%, except beside narrow peaks and in dips. Those at the Fermi level are averaged over about 0.1 eV, so beside a steep edge they take in its tail.", "The rest of the states lies in shells that aren't named, such as most elements' outer s, or in no orbital, as between the atoms. Most metals' empty p shells aren't projected on, so their neighbours' counts and shares take in part of that weight.", "The d shell of La is wide enough to take in part of the neighbours' states, so its weight in the filled states and at the Fermi level can be too high.", "The f shell of La is empty in the free atom, so its count is mixed in from other states, and its weight in the filled states and at the Fermi level depends much on the projection.", "These states are calculated without spin–orbit coupling, which would split Sb 5p."], "values": {"filled_shells": {"La 5d": {"electrons_per_atom": 1.8, "centre_eV": -2.35, "lower_mark_eV": -8.6, "upper_mark_eV": -0.9}, "La 4f": {"electrons_per_atom": 0.2, "centre_eV": -1.36, "lower_mark_eV": -5.2, "upper_mark_eV": -0.3}, "Sb 5s": {"electrons_per_atom": 1.7, "centre_eV": -8.63, "lower_mark_eV": -10.0, "upper_mark_eV": -6.4}, "Sb 5p": {"electrons_per_atom": 3.6, "centre_eV": -1.8, "lower_mark_eV": -3.5, "upper_mark_eV": -0.3}, "P 3p": {"electrons_per_atom": 3.8, "centre_eV": -1.31, "lower_mark_eV": -2.3, "upper_mark_eV": -0.6}, "N 2p": {"electrons_per_atom": 3.8, "centre_eV": -1.78, "lower_mark_eV": -2.5, "upper_mark_eV": -0.8}}, "states_at_the_fermi_level_per_eV_per_atom": 0.28, "mean_states_per_eV_per_atom_in_ranges_from_the_fermi_level": {"−1.5 to 0 eV": 0.79, "−0.3 to 0 eV": 0.59, "0 to 0.3 eV": 0.13, "0 to 1.5 eV": 0.18}, "shares_at_the_fermi_level_percent": {"Sb 5p": 54, "N 2p": 13, "La 5d": 12, "P 3p": 10, "La 4f": 7, "Sb 5s": 1, "the rest": 3}, "states_at_the_fermi_level_per_eV_per_atom_of_its_element": {"La 5d": 0.076, "La 4f": 0.046, "Sb 5s": 0.007, "Sb 5p": 0.67, "P 3p": 0.25, "N 2p": 0.16}}, "structure": {"cell": {"a": 15.939, "b": 4.214, "c": 8.933, "beta": 118.41}, "sites": [["La", "4i", 0.2214, 0, 0.1365], ["La", "4i", 0.4796, 0, 0.2081], ["Sb", "4i", 0.0974, 0, 0.5567], ["P", "2a", 0, 0, 0], ["N", "4i", 0.3236, 0, 0.016]], "relaxed_in": "r²SCAN+rVV10", "starting_structure": "a calculated one from the Alexandria database"}, "ground_state": {"method": "r²SCAN+rVV10", "program": "our DFT code", "energy_above_hull_meV_per_atom": 143, "magnetic_order": "none"}, "notes_on_the_results": {"notes": ["Within 1.5 eV of the Fermi level the density of states, per eV and atom and averaged over about 0.1 eV, is highest (1.35) at −1.35 eV. It stays above half of that from −2.73 to −0.68 eV, which reaches beyond those 1.5 eV. Within 1.5 eV of the Fermi level it is lowest (0.062) at +0.35 eV."]}, "run_times": {"this_property": ["Our DFT code, r²SCAN+rVV10 single point with density of states (9 atoms, 405 k-points, 2,304-point k-mesh for the density of states): 64 s on 16 vCPUs (AMD EPYC)."]}}